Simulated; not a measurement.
{"property": "core-level binding energies and their shifts (XPS)", "surface": "fluorinated monoclinic HfO₂(-111), with 18.3 F per nm²", "species": "AlMe2Cl (chlorodimethylaluminium), adsorbed whole. Its Cl is bonded to 1 Hf of the surface; its Al is bonded to 1 F of the surface. Within the slab 1 Hf–F bond opened.", "structure_from": "r²SCAN+rVV10 in our DFT code relaxed it, after a search with a learned potential. It's the lowest structure found in which the adsorbate stays whole, and its reactions, which may lead lower, weren't searched for. In that functional it lies at -1.47 eV from the clean slab and the free adsorbate.", "series": ["Core levels after adsorption of the methylaluminium chlorides on fluorinated monoclinic HfO₂(-111), with 18.3 F per nm², changing the number of Cl", "Core levels after adsorption of compounds of Al on fluorinated monoclinic HfO₂(-111), with 18.3 F per nm², changing the ligands", "Core levels after adsorption of AlMe2Cl on fluorinated crystalline oxides, changing the oxide", "Core levels after adsorption of AlMe2Cl on monoclinic HfO₂(-111), changing how the surface is ended"], "slab": "The slab was cut from the bulk crystal, with 3 trilayers, of which the lowest is held. Some of the top layer's O were each exchanged for two F, at places that were sought with the learned potential PET-MAD and ranked in r²SCAN+rVV10. That layer is an oxyfluoride, with about a quarter of the F below the surface. Its back has the same ending, which is held too. Here its cell has 48 F, 36 Hf, 48 O, Al, 2 C, 6 H and Cl in all, on 1.31 nm², which makes 0.76 of the added species per nm². The clean face is metastable, as a rearranged form of a slab of 132 atoms lies about 2.0 eV lower in r²SCAN+rVV10.", "definition": "A binding energy is the energy that takes one electron out of that atom's core shell, with the other electrons relaxed and the nuclei held, as in the main line of an X-ray photoelectron spectrum (XPS). It counts from the clean face's vacuum level, with the substrate's own lines held where they are on the clean face, as spectra are aligned in practice. A measured spectrum counts from the sample's Fermi level, and so lies several eV lower, so it's the distances between the lines here, the substrate's included, that compare with one. A shift is this line less the other, so that a positive one is a higher binding energy. Its initial-state part is the change in the depth of the shell's Kohn–Sham level without a hole, and its final-state part is the rest, which is negative where the hole is better screened. Satellites, multiplets and vibrations are left out.", "method": "Plane-wave PAW DFT in VASP 6.6.1, in r²SCAN, HSE06 and PBEsol, all on that one structure, with a cutoff of 450 eV, real-space projectors, Gaussian smearing of 0.05 eV, the Γ point, and the Coulomb kernel cut off across the vacuum. The PAW files are F, Hf_sv_GW, O, Al_GW, C, H and Cl_GW. Each energy is the difference of two self-consistent total energies, with and without the hole (ΔSCF). The hole is spherical and has no spin, and the rest of the core is frozen. The runs have no spin. The electron leaves the slab. Our own classical correction turns the thin slab, with a hole in every cell, into a thick solid with one hole. It treats the hole as a charge in a layered dielectric (after Komsa and Pasquarello, Phys. Rev. Lett. 110, 095505, 2013), whose permittivity is the slab's own answer to a field in r²SCAN. With a hole the bands' fillings are held, with few or no empty bands, so VASP's warnings of too few bands and of their order are expected. The energy is minimised until a step gains under 3 meV, or for at most 16 steps (twice, if those still gain over 30), in PBEsol from the ground state's orbitals, and then in each other functional from the last one's. That aims at the state which grows out of the ground state, though where the hole pulls an empty level down, electrons can drift into it. Charges are Bader's, from critic2, and count the hole's own. They're only a rough guide to a shift, since a hole makes its atom's basin swell, and the border between two atoms of one element moves easily. So a species' gain of Bader electrons overstates what the hole draws from the slab, most of all where its atom is bonded to the surface. A bond here is a distance within about 0.4 Å of the sum of two covalent radii.", "scale": "The calculation gives only differences, so each functional is made to match one measured line of each element, which no shift depends on: Al 2p3/2 at 72.7 eV from the Fermi level in aluminium (as given by Preobrajenski et al., 2021), with HSE06 made to match r²SCAN on AlCl3 gas instead; Cl 2p3/2 at 207.39 eV in HCl gas (as given by Beach, 1985); C 1s at 290.84 eV in CH4 gas (as given by Wang and Chong, 2025); Hf 4f7/2 at 14.2 eV from the Fermi level in hafnium (as given by the X-Ray Data Booklet), with HSE06 made to match r²SCAN on HfCl4 gas instead; F 1s at 694.31 eV in HF gas (as given by Beach, 1985); O 1s at 539.9 eV in H2O gas (as given by Ozaki et al., 2016). ", "known_errors": "Our lab check was on OH, water and small molecules on oxides, half of them on TiO₂. r²SCAN missed 14 measured shifts between two lines of one element in one sample by 0.30 eV on average, or 11% of their mean size (HSE06 by 0.31 eV and PBEsol by 0.29 eV), and by 1.1 at most, and had the right sign in 14 of the 14 of 0.2 eV or more. It missed 4 distances between lines of unlike elements by 0.34 eV on average, or 0.16% (HSE06 by 0.26 eV and PBEsol by 0.53 eV), and by 0.5 at most. That met our own marks. It had no case like this one, with such a species on this sort of substrate, so these values' errors may be larger. A transition metal's own line in a compound is less sure: r²SCAN missed 6 measured shifts of Ti, Cr, Fe and Co between gases by 0.45 eV on average, or 18% (HSE06 by 0.30 eV). The scale of Al and Hf is set in a metallic crystal, and carries over to other materials less well. On such scales r²SCAN's binding energies of gases were off from measurements by -0.1 to +0.1 eV for Sn, -1.2 to -0.3 eV for Ti, -1.1 to -0.3 eV for Cr, +0.3 to +0.4 eV for Fe and +0.2 to +0.9 eV for Co (at most 0.3%), and no other element was tested. A distance between such a line and another element's has that error too, and shifts between like compounds should be surer. On the molecules by which we chose the PAW files, r²SCAN's shifts differed on average from those of all-electron PySCF, whose whole core relaxes, by 0.15 eV for Al (6%; 6 molecules; 0.09 eV in the final-state part alone), 0.09 eV for Cl (3%; 7 molecules; 0.03 eV in the final-state part alone), 0.05 eV for C (1%; 10 molecules; 0.03 eV in the final-state part alone), 0.04 eV for Hf (2%; 3 molecules; 0.25 eV in the final-state part alone), 0.03 eV for F (3%; 8 molecules; 0.01 eV in the final-state part alone) and 0.03 eV for O (2%; 8 molecules; 0.05 eV in the final-state part alone). In tests on a few insulators and semiconductors, a line moved by 0.03 eV on average and 0.16 at most with the holes twice as far apart, at the same coverage (21 holes, in PBEsol); by 0.03 eV on average and 0.10 at most with a thicker slab (9 holes, in PBEsol); by 0.01 eV on average and 0.08 at most with a finer k-mesh (15 holes, in PBEsol); by 0.03 eV on average and 0.13 at most with a cutoff of 600 eV and exact projectors (9 holes, in r²SCAN). Between our thin slabs of one compound, the distance of the substrate's own lines from each other varies by up to about 0.4 eV (0.7 in SrTiO₃). No shift of a surface species from a free molecule was checked against measurements, and such a one also has the error of the face's vacuum level. The lines are for this coverage, and include the field of the species in the other cells. In three PBEsol tests outside metals, a quarter of the coverage moved a line by 0.14 to 0.37 eV, or 14 to 27% of the species' change to the vacuum level. A line also depends on its structure: bonds 0.02 Å shorter moved one molecule's Hf 4f by 0.22 eV.", "substrate": {"about": "Its own lines are of a hole on one atom near the clean slab's middle, which is only 5 Å under its outermost atoms, moved by their initial-state shifts to the mean of that element's atoms there.", "binding_energy_eV": {"Hf 4f7/2": {"r²SCAN": 23.8, "HSE06": 23.9, "PBEsol": 23.3}, "O 1s": {"r²SCAN": 537.84, "HSE06": 537.95, "PBEsol": 537.83}}, "standard_deviation_of_those_atoms'_levels_in_r²SCAN_eV": {"Hf": 0.08, "O": 0.21}, "electronic_permittivity_in_the_slab's_middle_in_r²SCAN": 4.4, "change_of_the_vacuum_level_from_the_clean_face's_in_r²SCAN_eV": -0.01}, "lines": [{"line": "Al 2p3/2", "atom": "Al1", "which_is": "Al in AlMe2Cl, bonded to 2 C and Cl, and to F of the surface", "atoms_like_it_with_itself": 1, "bond_lengths_ang": {"C": [1.93, 1.93], "Cl": [2.31], "surface F": [1.85]}, "height_over_the_clean_face's_outermost_heavy_atom_ang": 1.2, "binding_energy_eV": {"r²SCAN": 79.7, "HSE06": 79.71, "PBEsol": 79.56}, "shifts": [{"from": "free AlMe2Cl's Al bonded to 2 C and Cl", "eV": {"r²SCAN": -0.75, "HSE06": -0.72, "PBEsol": -0.81}, "initial-state_part_in_r²SCAN_eV": 0.27, "final-state_part_in_r²SCAN_eV": -1.02}], "in_r²SCAN": {"bader_charge_without_and_with_the_hole_e": [2.32, 2.44], "species'_gain_of_bader_electrons_with_the_hole": 0.15, "correction_for_the_hole's_images_already_included_eV": 2.83}}, {"line": "Cl 2p3/2", "atom": "Cl2", "which_is": "Cl in AlMe2Cl, bonded to Al, and to Hf of the surface", "atoms_like_it_with_itself": 1, "bond_lengths_ang": {"Al": [2.31], "surface Hf": [2.66]}, "height_over_the_clean_face's_outermost_heavy_atom_ang": 0.5, "binding_energy_eV": {"r²SCAN": 205.27, "HSE06": 205.31, "PBEsol": 205.21}, "shifts": [{"from": "free AlMe2Cl's Cl bonded to Al", "eV": {"r²SCAN": -0.08, "HSE06": -0.02, "PBEsol": -0.16}, "initial-state_part_in_r²SCAN_eV": 1.36, "final-state_part_in_r²SCAN_eV": -1.44}], "in_r²SCAN": {"bader_charge_without_and_with_the_hole_e": [-0.74, 0.0], "species'_gain_of_bader_electrons_with_the_hole": 0.17, "correction_for_the_hole's_images_already_included_eV": 2.66}}, {"line": "C 1s", "atom": "C3", "which_is": "C in AlMe2Cl, bonded to 3 H and Al", "atoms_like_it_with_itself": 2, "bond_lengths_ang": {"H": [1.09, 1.09, 1.09], "Al": [1.93]}, "height_over_the_clean_face's_outermost_heavy_atom_ang": 2.1, "binding_energy_eV": {"r²SCAN": 288.84, "HSE06": 288.9, "PBEsol": 288.92}, "shifts": [{"from": "free AlMe2Cl's C bonded to 3 H and Al", "eV": {"r²SCAN": -1.07, "HSE06": -1.04, "PBEsol": -1.08}, "initial-state_part_in_r²SCAN_eV": -0.17, "final-state_part_in_r²SCAN_eV": -0.9}], "in_r²SCAN": {"bader_charge_without_and_with_the_hole_e": [-0.77, -1.4], "species'_gain_of_bader_electrons_with_the_hole": 0.08, "correction_for_the_hole's_images_already_included_eV": 2.94}}, {"line": "Hf 4f7/2", "atom": "Hf4", "which_is": "surface Hf bonded to 3 O and 4 F, and to Cl of the species", "atoms_like_it_with_itself": 1, "bond_lengths_ang": {"O": [1.96, 2.08, 2.33], "F": [2.05, 2.05, 2.12, 2.41], "species Cl": [2.66]}, "height_over_the_clean_face's_outermost_heavy_atom_ang": -2.1, "doubt": "Its energy was slow to settle, probably as electrons drifted into a level that the hole pulls down. So every functional's value may include some or all of that transfer, and a measured line may be split, or lie higher. ", "binding_energy_eV": {"r²SCAN": 24.77, "HSE06": 25.0, "PBEsol": 24.29}, "shifts": [{"from": "the substrate's own line", "eV": {"r²SCAN": 0.97, "HSE06": 1.1, "PBEsol": 0.99}, "initial-state_part_in_r²SCAN_eV": 0.86, "final-state_part_in_r²SCAN_eV": 0.11}], "in_r²SCAN": {"bader_charge_without_and_with_the_hole_e": [2.71, 2.79], "correction_for_the_hole's_images_already_included_eV": 2.48}}, {"line": "F 1s", "atom": "F5", "which_is": "surface F bonded to Hf, and to Al of the species", "atoms_like_it_with_itself": 1, "bond_lengths_ang": {"Hf": [2.03], "species Al": [1.85]}, "height_over_the_clean_face's_outermost_heavy_atom_ang": -0.5, "binding_energy_eV": {"r²SCAN": 692.71, "HSE06": 692.67, "PBEsol": 692.52}, "in_r²SCAN": {"bader_charge_without_and_with_the_hole_e": [-0.81, -0.05], "correction_for_the_hole's_images_already_included_eV": 2.55}}, {"line": "Hf 4f7/2", "atom": "Hf6", "which_is": "surface Hf bonded to 4 F and 4 O", "atoms_like_it_with_itself": 1, "bond_lengths_ang": {"F": [2.03, 2.07, 2.18, 2.22], "O": [2.07, 2.11, 2.17, 2.3]}, "height_over_the_clean_face's_outermost_heavy_atom_ang": -2.3, "doubt": "Its energy was slow to settle, probably as electrons drifted into a level that the hole pulls down. So every functional's value may include some or all of that transfer, and a measured line may be split, or lie higher. ", "binding_energy_eV": {"r²SCAN": 24.89, "HSE06": 25.14, "PBEsol": 24.44}, "shifts": [{"from": "the substrate's own line", "eV": {"r²SCAN": 1.09, "HSE06": 1.24, "PBEsol": 1.14}, "initial-state_part_in_r²SCAN_eV": 0.99, "final-state_part_in_r²SCAN_eV": 0.1}], "in_r²SCAN": {"bader_charge_without_and_with_the_hole_e": [2.75, 2.84], "correction_for_the_hole's_images_already_included_eV": 2.47}}, {"line": "F 1s", "atom": "F7", "which_is": "surface F bonded to Hf", "atoms_like_it_with_itself": 1, "bond_lengths_ang": {"Hf": [1.91]}, "height_over_the_clean_face's_outermost_heavy_atom_ang": -0.4, "binding_energy_eV": {"r²SCAN": 691.12, "HSE06": 691.12, "PBEsol": 691.02}, "in_r²SCAN": {"bader_charge_without_and_with_the_hole_e": [-0.68, 0.04], "correction_for_the_hole's_images_already_included_eV": 2.46}}], "agreement_of_the_functionals": {"shifts_whose_sign_they_agree_on": 4, "shifts_whose_sign_they_disagree_on": 0, "other_shifts_within_0.1_eV_of_zero_in_one_or_more": 1, "their_mean_span": "0.11 eV, or 14% of the shifts' mean size"}, "clean_face's_top_atoms'_binding_energies_in_r²SCAN_eV": ["F bonded to Hf, 0.0 Å deep: 690.96", "Hf bonded to 5 F and 3 O, 1.8 Å deep: 24.59", "F bonded to 2 Hf, 0.9 Å deep: 692.22", "F bonded to 3 Hf, 1.4 Å deep: 693.89", "Hf bonded to 5 F and 4 O, 2.1 Å deep: 25.17", "Hf bonded to 3 O and 4 F, 2.2 Å deep: 24.73", "Hf bonded to 3 F and 4 O, 2.7 Å deep: 24.60"], "structure": {"about": "In Å, with z along the outward normal. The atoms with lines are numbered, and the rest of the species and the slab's nearest atoms follow.", "cell_ang": [[11.87, 0.0, 0.0], [-4.945, 11.033, 0.0], [0.0, 0.0, 24.0]], "atoms": ["Al1 0.00 0.00 0.00", "Cl2 2.09 -0.65 -0.73", "C3 0.11 1.73 0.85", "Hf4 2.58 -1.11 -3.30", "F5 -0.40 0.31 -1.78", "Hf6 0.10 1.21 -3.54", "F7 -2.29 2.41 -1.68", "C -0.78 -1.63 0.69", "H -0.27 -1.89 1.63", "H -0.68 -2.49 0.03", "H -1.84 -1.51 0.93", "H 0.13 1.64 1.94", "H -0.77 2.34 0.60", "H 0.99 2.30 0.55", "Hf -3.18 2.60 -3.37", "O 2.12 0.79 -3.35", "F 1.37 -2.69 -2.77", "F 4.15 -1.67 -2.10", "F 0.85 2.53 -2.13", "O 2.48 -1.56 -5.33", "O 0.42 -0.80 -4.10", "F 4.48 -0.63 -4.13", "O -0.30 1.19 -5.67", "F -1.13 2.98 -3.84", "F -2.04 0.63 -3.60", "O 1.28 2.97 -4.44", "F 3.62 -3.24 -3.73", "F -1.58 -2.22 -2.35", "F -2.96 -0.49 -1.23", "F -4.38 1.08 -2.68", "O -3.60 4.50 -3.08", "F 3.26 3.09 -1.20", "F -0.01 -4.58 -2.19", "F -0.91 5.18 -2.37", "Hf 2.92 2.61 -2.99", "F 4.61 1.37 -2.38", "Hf 0.83 -0.62 -6.29", "Hf 5.67 -2.50 -3.34"]}, "run_times": ["the ground state of a slab in VASP, in PBEsol and then r²SCAN and then HSE06, with its answer to a field (142 atoms): 2,957 s on 16 vCPUs (Intel Xeon).", "a core hole of a slab in VASP, in PBEsol and then r²SCAN and then HSE06, 7 runs (142 atoms): 2,419 to 3,970 s each on 16 vCPUs (AMD EPYC, Intel Xeon)."]}